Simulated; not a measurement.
{"formula": "VPO4", "space_group": "Pnma", "property": "magnetic ordering temperature, exchange couplings and magnons", "method": {"name": "r²SCAN+U (U = 1 eV on V) fit to collinear orders' energies, with a classical Monte Carlo", "program": "The DFT code and UppASD 6.0.2", "known_error": "On oxides and fluorides with a U it was mostly too low, and came within a quarter of the measured ordering temperature for 7 of 9 in our first test but only 1 of 11 in a second, where it gave 0.1 to 2 times the measured one, and it was far too high for a ferromagnetic iodide."}, "notes": ["The couplings are from the energies of collinear orders, with the relaxed crystal held. 15 runs were made, in cells of up to 48 atoms. The k-meshes have 18 to 36 points.", "The model leaves out anisotropy, which can hold a collinear order against a small gain.", "The Curie–Weiss temperature is much rougher than an ordering temperature, and can have the wrong sign where couplings compete.", "A coupling's neighbours are the number of such pairs that an atom of its first site has, on average.", "With the same couplings, quantum spins S would have mean-field and Curie–Weiss temperatures (S + 1)/S times as large as these classical ones.", "With a U the couplings and magnons may still be too strong. Classical spins order too low, which can hide that in the temperature.", "The remaining notes are on the crystal's structure and ground state.", "In our tests on oxides, the gap in r²SCAN with a U missed measured ones by 0.5 eV on average, and was about as often too wide as too narrow.", "r²SCAN+U can choose the wrong magnetic order, or give one to a crystal that really has none."], "caution": "Some of these results are doubtful; see the notes after them.", "values": {"neel_temperature_K": null, "mean_field_temperature_K": null, "curie_weiss_temperature_K": -50, "model_keeps_the_order": false, "magnon_bandwidth_meV": null, "mean_spins_with_what_they_induce_μB": {"V": 2.0}, "chief_couplings": [{"pair": "V–V", "distance_Å": 3.23, "neighbours": 2, "spins": "opposed", "J_meV": -6.41}, {"pair": "V–V", "distance_Å": 4.71, "neighbours": 2, "spins": "parallel", "J_meV": -0.28}, {"pair": "V–V", "distance_Å": 4.94, "neighbours": 4, "spins": "parallel", "J_meV": 0.06}, {"pair": "V–V", "distance_Å": 5.71, "neighbours": 4, "spins": "opposed", "J_meV": 0.1}, {"pair": "V–V", "distance_Å": 5.9, "neighbours": 4, "spins": "opposed", "J_meV": -0.04}, {"pair": "V–V", "distance_Å": 5.9, "neighbours": 4, "spins": "opposed", "J_meV": 0.02}, {"pair": "V–V", "distance_Å": 6.46, "neighbours": 2, "spins": "parallel", "J_meV": -0.04}]}, "structure": {"cell": {"a": 8.679, "b": 6.456, "c": 4.712}, "sites": [["V", "4a", 0, 0, 0], ["P", "4c", 0.1767, 0.25, 0.4763], ["O", "4c", 0.1178, 0.25, 0.7879], ["O", "4c", 0.356, 0.25, 0.445], ["O", "8d", 0.1211, 0.0528, 0.3323]], "relaxed_in": "r²SCAN+U (U = 1 eV on V)", "starting_structure": "a calculated one from the Alexandria database"}, "ground_state": {"method": "r²SCAN+U", "program": "dft", "energy_above_hull_meV_per_atom": 7, "magnetic_order": "antiferromagnetic"}, "notes_on_the_results": {"notes": ["These values belong to the calculated collinear order, which may well not be the real one, and another order would have others. With no atom moved, an order that alternates from cell to cell lies 0.8 meV per V lower than the order that the search found.", "They are fitted to E = −Σ J e·e over pairs of unit vectors, so a positive J favours parallel spins. There are 7 couplings, out to 6.5 Å, which take in those of longer bonds. The fit misses the energies by 0.01 meV per spin, where those energies span 13 meV per spin. One of the orders lies 0.79 meV per spin below the calculated order.", "All of one atom's couplings add up to: V +12.1 meV. In such a sum each counts as positive where it favours this order. In the model, parallel spins lie 12 meV per spin above this order, with the structure held.", "Cooled in UppASD, the model ends in a spiral or canted state, 0.80 meV per spin below this order. That gain is 11.7% of the cooled state's energy. In that state the V–V pairs at 4.71 Å that are parallel in this order have a mean cosine of −0.98, and the V–V pairs at 5.71 Å that are opposed in this order have a mean cosine of +0.98.", "In a classical Monte Carlo (UppASD) the cooled state orders at 13 K, against 53 K in mean field. Since that state isn't the collinear order that was calculated, neither of its temperatures is given as a value. In one direction its order has next to no stiffness, since its layers or chains are hardly coupled or since couplings cancel, and a lone layer or chain of such spins never quite orders. So the Monte Carlo's figure is only an estimate: the temperature at which the order spreads across the finite sample that was simulated, or across one of its layers. Whether and where the real crystal orders would depend on its anisotropy and on quantum fluctuations, which are left out.", "The remaining notes are on the crystal's structure and ground state.", "The crystal lies 7 meV per atom above another structure of this formula, a measured one (COD 8103857) in space group Cmcm."]}, "run_times": {"this_property": ["r²SCAN+U single point, 4 runs (24 atoms, 36 k-points, spin-polarised): 14 to 16 s each on 4 vCPUs (AMD EPYC), summing to 59 s.", "r²SCAN+U single point, 11 runs (48 atoms, spin-polarised): from 14 s (3×3×3 k-mesh) to 32 s (24 k-points) on 16 vCPUs, summing to 4.0 min.", "UppASD, classical Heisenberg Monte Carlo temperature scan with the model's ground state (4 spins and 44 couplings per cell, supercells of some thousands of spins): 40 s on 16 vCPUs (Intel Xeon).", "Together these used 79 vCPU-minutes."]}}